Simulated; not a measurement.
{"formula": "BaLaCuRuO6", "space_group": "I-4", "property": "magnetic ground state among collinear orders", "method": {"name": "r²SCAN+U (U = 3 eV on Cu)", "program": "dft", "known_error": "It can choose the wrong order, or give one to a crystal that really has none, and on three antiferromagnets of divalent Cu in our tests, r²SCAN with a U made the strongest coupling 1.3 to 1.9 times the measured one. Its competing phases and elements may have used one too. Put on one zero, their energies agreed within 0.13 meV per atom in nine of ten, but about one magnetic run in fifty ended in another state."}, "notes": ["The moments are spins alone, and a site's is that within a sphere whose radius is about 0.4 of its atom's shortest bond. That holds only a third to three quarters of a 4d or 5d ion's spin.", "A label such as O1 counts that element's sites, in the structure's order.", "Where Cu is beyond divalent, the gap and the moments can be false: r²SCAN with a U gave both to LaCuO₃, whose films are paramagnetic metals (Wang et al., arXiv:2504.07369, 2025)."], "caution": "Some of these results are doubtful; see the notes after them.", "structure": {"cell": {"a": 5.458, "c": 8.527}, "sites": [["Ba", "2a", 0, 0, 0], ["La", "2b", 0, 0, 0.5], ["Cu", "2c", 0, 0.5, 0.25], ["Ru", "2d", 0, 0.5, 0.75], ["O", "4f", 0, 0.5, 0.5211], ["O", "8g", 0.197, 0.2011, 0.7301]], "relaxed_in": "r²SCAN+U (U = 3 eV on Cu)", "starting_structure": "a calculated one from the Alexandria database"}, "values": {"magnetic_order": "antiferromagnetic", "kind_of_order_is_decided_in_this_method": true, "net_moment_μB_per_formula_unit": 0.0, "site_moments_μB": {"Cu": [0.66, -0.66], "Ru": [1.49, -1.49], "O1": [0.13, -0.13], "O2": [0.06, -0.06]}, "list_of_orders": [{"order": "the ground state's order (spins opposed in all of the Cu–Ru pairs at 3.87 Å, none at 4.24 Å and none of the Cu–Cu pairs at 5.47 Å)", "energy_meV_per_magnetic_atom": -29}, {"order": "spins opposed in half of the Cu–Ru pairs at 3.87 Å, half at 4.24 Å and half of the Cu–Cu pairs at 5.47 Å", "energy_meV_per_magnetic_atom": -28}, {"order": "spins opposed in half of the Cu–Ru pairs at 3.87 Å, half at 4.24 Å and none of the Cu–Cu pairs at 5.47 Å", "energy_meV_per_magnetic_atom": -26}, {"order": "Cu opposed to Ru (spins opposed in all of the Cu–Ru pairs at 3.87 Å, all at 4.24 Å and none of the Cu–Cu pairs at 5.47 Å)", "energy_meV_per_magnetic_atom": -24}, {"order": "parallel spins", "energy_meV_per_magnetic_atom": 0}]}, "ground_state": {"method": "r²SCAN+U", "program": "dft", "energy_above_hull_meV_per_atom": 31}, "notes_on_the_results": {"notes": ["By their coarse meshes of k-points, the list's energies can be several meV off.", "Spins are opposed in all of the Cu–Ru pairs at 3.86 Å and in none at 4.26 Å. The spins form alternating (100) layers, 2.7 Å apart. The pairs that O bridges at over 140° are Cu–O–Ru at 3.86 Å (155°), all opposed; and Cu–O–Ru at 4.26 Å (180°), all parallel.", "This is the lowest state found from ten collinear starts. The list's distances and energies, per Cu or Ru atom, are from rougher runs with fewer k-points, on the structure relaxed from parallel spins. With the two compared states relaxed and with the full k-points, this state lies 37 meV per Cu or Ru atom below parallel spins. In rougher runs, whose k-points may differ, another magnetic order lies only 1.9 meV per Cu or Ru atom above the one that is given, and has a gap in r²SCAN+U that is about 0.5 eV wider. The list leaves out further states, from −26 up.", "The electrons with a U may settle in several states, and this is the lowest that a search found in this cell.", "The crystal has moments on Ru, which has no U, and in our tests on such compounds the gap in r²SCAN+U was typically a third of HSE06's.", "The ground state leaves out spin–orbit coupling, which is strong on Ru, and can change or remove the moments, and with them the order and any gap."]}}